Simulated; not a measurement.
{"formula": "Dy2O2S", "space_group": "P-3m1", "property": "vacancy", "of": {"defect": "Dy vacancy", "charge": 0}, "method": {"name": "r²SCAN supercell, relaxed in a fixed cell", "program": "our DFT code", "known_error": "In 25 pure metals the vacancy's energy was 0.3 eV from the measured one on average and up to 1.1 eV off, and five vacancies other than O's in compounds with a gap were 0.2 to 1.1 eV too low; no alloy or metallic compound was checked, and of magnetic compounds only two oxides, whose O vacancies were 0.3 and 0.9 eV too high."}, "notes": ["It is in a supercell of 60 atoms that repeats every 10.0 Å.", "The 4f electrons of Dy are held in the core, so a vacancy's electrons or holes can't change their number here. If they do in the real crystal, the vacancy takes less energy.", "In the compound the chemical potential of Dy is at most its element's, and wherever it is lower, the vacancy costs less by as much.", "Only the neutral defect was calculated, though in a crystal with a gap a charged one may cost less.", "The remaining notes are on the crystal's structure and ground state.", "Dy is calculated as trivalent, with its 4f electrons held in the core, so their moment and levels are left out. Its PAW file is pslibrary's, regenerated with an added f projector that was set by agreement with VASP.", "The gap in r²SCAN is usually too narrow, but the 4f levels that are left out, above all Pr's and Tb's, can really lie inside a wide gap, and make the real one narrower still."], "caution": "Some of these results are doubtful; see the notes after them.", "structure": {"cell": {"a": 3.786, "c": 6.583}, "sites": [["Dy", "2d", "1/3", "2/3", 0.283], ["O", "2d", "1/3", "2/3", 0.6289], ["S", "1a", 0, 0, 0]], "relaxed_in": "r²SCAN", "starting_structure": "a calculated one from the Materials Project"}, "values": {"formation_energy_with_its_atom_put_in_its_element_eV": 12.15, "the_same_with_no_atom_moved_eV": 14.01, "element_as": "hcp Dy (space group P6_3/mmc; taken without spin, though weak 5d moments would lower that metal by about 20 meV per atom in r²SCAN with 4f frozen)", "change_of_net_moment_without_4f_moments_muB": 1.0}, "ground_state": {"method": "r²SCAN", "program": "our DFT code", "energy_above_hull_meV_per_atom": 0, "magnetic_order_without_4f_moments": "none"}, "notes_on_the_results": {"notes": ["Relaxing moves the nearest atoms: 4 O by between 0.07 Å inwards and 0.37 Å outwards. The distances that shorten by 0.4 Å or more, to under 3.6 Å, are 1 O–S from 3.28 to 1.67 Å, 1 Dy–S from 4.75 to 3.48 Å, 1 S–S from 3.79 to 2.75 Å and 1 O–S from 4.68 to 3.19 Å. One further S atom moves by 1.9 Å.", "The crystal's gap in r²SCAN is 3.38 eV, and the vacancy leaves 1.0 electrons in it, about 0.4 eV above the valence band, and 1.0 empty states in it, about 1.5 eV above the valence band. Further empty levels lie down to about 0.1 eV under the conduction band.", "Many real oxides, nitrides and halides trap a hole on one or two anions beside a cation's vacancy, and a functional without exact exchange tends to spread it. So such a vacancy's empty levels may lie much deeper in the gap, and nothing here shows that it is a shallow acceptor.", "A learned potential (PET-OMat) gave DFT its first guess. It also pushed the atoms around this vacancy to look for other minima, and the lowest that it reached in that way led DFT to a higher form. Seven further starting structures for DFT had a new bond between two of the vacancy's anions, or one anion moved into the empty site. One of the first kind gave the lowest form. Also relaxed: the same site from its first guess, 0.07 eV higher (its largest move is O's 0.31 Å); the same site from a pushed guess, 0.12 eV higher (its largest move is S's 1.70 Å and its shortest new contact is S–S at 2.07 Å); the same site from a starting structure with bonded anions, 1.88 eV higher (its largest move is O's 1.22 Å and its shortest new contact is O–O at 1.49 Å); the same site from a starting structure with an anion in the empty site, 2.12 eV higher; the same site from a starting structure with bonded anions, 2.23 eV higher.", "The remaining notes are on the crystal's structure and ground state.", "Learned potentials relaxed some other structures of this formula and put them higher, and DFT didn't calculate them, so one may still be lower."]}, "run_times": {"this_property": ["The learned potential PET-OMat, relaxations of a supercell with a vacancy (59 atoms, 1 defect position): 24 s on 16 vCPUs (Intel Xeon).", "Our DFT code, r²SCAN relaxation in a fixed cell, 18 runs (9 k-points): from 21 s (59 atoms, 4 steps) to 1.8 min (59 atoms, spin-polarised, 9 steps) on 16 vCPUs, summing to 15 min.", "Our DFT code, r²SCAN single point, 25 runs (59 atoms): from 24 s (9 k-points, spin-polarised) to 84 s (3×3×3 k-mesh, spin-polarised) on 16 vCPUs, summing to 17 min.", "Our DFT code, r²SCAN single point, 2 runs (5 atoms): 5 s (108 k-points) and 7 s (324 k-points) on 4 vCPUs (AMD EPYC).", "Together these used 8.5 vCPU-hours.", "Its runs, timed or not, include those on the perfect crystal, but not any shared ones behind its element's energy."]}}